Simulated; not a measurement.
{"formula": "Fr3NpF6", "space_group": "C2/m", "property": "band gap", "method": {"name": "HSE06, without phonons or spin–orbit coupling", "program": "dft", "known_error": "We have no test on such magnets, and in our tests on four magnetic dioxides of actinides HSE06 missed the measured gap by 0.3 eV on average."}, "notes": ["The least direct gap is taken within one spin.", "Spin–orbit coupling, which is left out, splits the 5f bands of neptunium, and may change this gap markedly.", "HSE06 with spin–orbit coupling isn't set up here for magnets.", "Coordinates of k are in the reciprocal axes of the conventional cell.", "The remaining notes are on the crystal's structure and ground state.", "Rough estimates, from structures that learned potentials relaxed, put some other structures of this formula higher, and DFT didn't calculate them.", "Nearly all the compounds of Fr from which the hull is built are copies of like elements' compounds, so a missing competing phase is likelier than usual.", "A partly filled 5f shell has several states in r²SCAN, and a calculation can end in one that is up to 0.1 eV per atom above the lowest, with another gap and another ranking of the magnetic orders.", "The ground state's moments on neptunium are the spins alone, without the orbital moments that spin–orbit coupling brings. The real moments on neptunium, and their order, may be quite different, or they may vanish.", "r²SCAN puts the filled 5f levels of neptunium too high and the empty ones too low, so the real gap may be much wider than r²SCAN's, as it was by 1.5 to 2 eV in our tests of three dioxides.", "The ground state's two gaps alone don't show whether spin–orbit coupling has inverted the bands.", "r²SCAN can choose the wrong magnetic order, or give one to a crystal that really has none."], "caution": "The crystal's structure or ground state is in some doubt; see the notes after the results.", "structure": {"cell": {"a": 12.357, "b": 7.093, "c": 7.328, "beta": 124.05}, "sites": [["Fr", "2a", 0, 0, 0], ["Fr", "4i", 0.2468, 0, 0.7291], ["Np", "2d", 0, 0.5, 0.5], ["F", "4i", 0.2901, 0, 0.1844], ["F", "8j", 0.0685, 0.2759, 0.356]], "relaxed_in": "r²SCAN", "starting_structure": "a guess, made by putting other elements into another crystal's structure, with its cell estimated from like compounds, by learned potentials and a fit to DFT's volumes"}, "values": {"band_gap_eV": 1.76, "gap_type": "indirect, but nearly direct", "valence_top_at": "zone-boundary point k = (1, 0, 0)", "conduction_bottom_at": "Γ", "least_direct_gap_eV": 1.77, "least_direct_gap_at": "Γ", "band_gap_with_spin_orbit_eV": null}, "ground_state": {"method": "r²SCAN", "program": "dft", "energy_above_hull_meV_per_atom": 9, "band_gap_eV": 0.51, "band_gap_with_spin_orbit_eV": 0.21, "magnetic_order": "ferromagnetic", "kind_of_order_is_decided_in_this_method": false}, "notes_on_the_results": {"notes": ["Both edges belong to the majority spin.", "The remaining notes are on the crystal's structure and ground state.", "The magnetic order is undecided, since the lowest states are too close to rank with confidence. The spins lie 7.1 Å or more apart and hardly couple, so they would be paramagnetic at all but the lowest temperatures."]}, "run_times": {"this_property": ["HSE06 single point with band energies (10 atoms, 3×3×3 k-mesh, bands at 6 k-points, spin-polarised): 8.7 min on 16 vCPUs (Intel Xeon).", "PBEsol+U single point, 2 runs (10 atoms, 2×2×2 k-mesh, spin-polarised): 15 to 21 s each on 4 vCPUs (Intel Xeon).", "PBEsol+U search for the lowest filling of the orbitals (10 atoms, 2×2×2 k-mesh, spin-polarised, light settings): 73 s on 4 vCPUs (Intel Xeon).", "HSE06 single point with band energies, with its SCF unconverged, 2 runs (10 atoms, 3×3×3 k-mesh, bands at 6 k-points, spin-polarised): 1.8 to 4.2 min each on 16 vCPUs (Intel Xeon).", "Together these used 4.1 vCPU-hours."]}}